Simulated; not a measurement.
{"subject": "Diffusion of one Au adatom on Pd(100)", "series": ["Adatoms on Pd(100), in which the adatom changes", "Au adatoms on metals' fcc (100) faces, in which the substrate's metal changes"], "substrate": "The cell has Pd₈₀ and one adatom, in 10.96 × 10.96 Å at 90°, and is 23.2 Å high. It was cut from the fcc crystal (a = 3.875 Å in PBEsol), with close-packed rows along x, and its lowest 32 atoms are held. The clean slab was relaxed in each semilocal method, also from one random shake, which found nothing lower by over 0.02 eV. No other reconstruction was tried, whatever the real face does.", "method": {"PBEsol": "Plane-wave PAW in the DFT code, with a cutoff of 420 eV (the middle of a smooth one), 3 × 3 k-points centred on Γ, Gaussian smearing of 0.15 eV extrapolated to zero, and a dipole correction. Sites and saddles were run without spin, unless a test of each found a lower magnetic state. Each site and saddle is converged to 0.03 eV/Å on DFT's own forces, and each saddle's DFT curvature along its path is negative or nearly zero, unless a doubt says otherwise. Forces had an SCF tolerance of 1e-6 eV an atom, which is looser than the default. Each energy had the default, and the program's search for lower electronic states. In a magnetic slab that search keeps the order of the slab's moments.", "r²SCAN+rVV10": "Converged in the same way at its own lattice constant (+0.4%), with a cutoff of 450 eV. Its points began at PBEsol's, and it had no search of its own for other sites or paths.", "RPBE": "Converged in the same way at its own lattice constant (+2.7%), with a cutoff of 420 eV. Its points began at PBEsol's, and it had no search of its own for other sites or paths.", "search": "The learned potential PET-MAD-S v1.6.0 and then PET-OMAD-S v1.0.0, corrected to this case's 20 PBEsol points, proposed the structures. From 5 unlike places it found 1 site and traced 1 path between sites, and 2 exchanges with one surface atom, of which DFT followed the lowest if it came within about 0.6 eV of the hops. Every energy here is DFT's, but which sites a saddle joins, and the stability of each point in other directions, rest on that corrected potential.", "left_out": "The energies have no zero-point or thermal part, and no spin–orbit coupling. The cell is neutral, and the surface has no defects but those named."}, "known_errors": ["Against 87 measured barriers on flat faces, mostly of metals, r²SCAN+rVV10's median error is 26% (0.08 eV), more often too high than too low, which misses our mark of 20%. Between cases that share an adatom or a substrate and differ by over 0.1 eV, it has the right order in 169 of 186 pairs, with a mean error of 47% of the mean difference. The measurements have errors too, and those of different laboratories sometimes differ severalfold. On the 67 that all three have, the median errors are 25% in r²SCAN+rVV10, 26% in PBEsol and 19% in RPBE.", "Against 26 measured adsorption energies of metal atoms, nearly all on metals, r²SCAN+rVV10's median error is 26% (0.53 eV; always guessing the measured median gives 15%), and it binds too strongly in 21. That misses our mark of 10%.", "A harder search from other starts, begun on another potential, was made for 24 random cases of this sort. It changed none of 31 barriers by over 0.03 eV, and 2 more had a value in only one of the searches. Rearranged structures are only met by chance, and it met one over 0.1 eV below the usual search's lowest in 1 of those cases. In one its lowest site was 1.6 eV (20%) higher.", "In 15 random cases on flat metals, two more layers with a finer k-mesh and more vacuum changed barriers by a mean of 0.01 eV (2% of their mean size) and at most 0.03 eV, and adsorption energies by a mean of 0.04 eV (1% or less of their mean size) and at most 0.14 eV. In 1 case the larger cell gave no barrier. In one more the two cells' lowest sites were unlike structures, 2.8 eV apart.", "In 11 random cases on flat metals, a wider cell changed barriers by a mean of 0.01 eV (3% of their mean size) and at most 0.07 eV, and adsorption energies by a mean of 0.04 eV (1% of their mean size) and at most 0.11 eV. In one more the two cells' lowest sites were unlike structures, 1.1 eV apart."], "meanings": "An adsorption energy is from the clean slab and the free atom, and is negative where the atom binds. A barrier for hopping is the highest saddle on the lowest route that was found from the adatom's lowest site to a copy of it, less that site's energy. A structure counts as rearranged, and not as a site, if an atom of the slab has left its place, or if the adatom lies over 2 Å below where it would touch the slab from above (by covalent radii). In an exchange the adatom takes a surface atom's place, and that atom becomes the adatom. Its barrier also counts from the lowest site.", "doubts": ["Some of these results are doubtful; see the notes after them."], "energies_eV": {"barrier for hopping, in the easiest direction": {"PBEsol": 0.705, "r²SCAN+rVV10": 0.664, "RPBE": 0.508}, "barrier for exchange with a surface atom": {"PBEsol": 0.984, "r²SCAN+rVV10": 0.967, "RPBE": 0.863}, "adsorption energy": {"PBEsol": -3.637, "r²SCAN+rVV10": -3.702, "RPBE": -2.576}}, "agreement_between_methods": ["The barrier for hopping spans 0.197 eV among these 3 methods, or 31% of their mean size.", "The adsorption energy spans 1.126 eV among these 3 methods, or 34% of their mean size.", "Of the easiest hop and exchange, the easiest hop is lower in PBEsol, r²SCAN+rVV10 and RPBE.", "They agree on the sign of each energy that more than one of them gives."], "rates_per_second": {"about": "At 25, 100, 250 and 400 °C, for crossing one copy of that saddle from the site that its barrier counts from, by transition-state theory with no tunnelling or recrossing. Every method takes PBEsol's prefactors, which treat the adatom alone, on a held slab, as a quantum harmonic oscillator. The prefactors haven't been checked against measurements, and an error of 0.1 eV in a barrier changes a rate 49-fold at 25 °C and 5.6-fold at 400 °C.", "hopping, in the easiest direction": {"prefactor": "2.2e12, 2.1e12, 2.1e12, 2.1e12 (from vibrations of 2.3, 2.3 and 3.2 THz at the site, and 2.2 and 3.5 THz across the saddle)", "PBEsol": "2.6e0, 6.5e2, 3.5e5, 1.1e7", "r²SCAN+rVV10": "1.3e1, 2.3e3, 8.6e5, 2.3e7", "RPBE": "5.6e3, 3.0e5, 2.7e7, 3.4e8", "fastest_over_slowest": "2.1e3, 4.6e2, 79, 30"}, "exchange with a surface atom": {"prefactor": "2.2e12, 2.1e12, 2.1e12, 2.1e12 (assumed to be that for hopping in the easiest direction, so these rates may be tenfold off or more)", "PBEsol": "5.0e-5, 1.1e-1, 7.1e2, 9.2e4", "r²SCAN+rVV10": "9.7e-5, 1.9e-1, 1.0e3, 1.2e5", "RPBE": "5.6e-3, 4.7e0, 1.0e4, 7.4e5", "fastest_over_slowest": "1.1e2, 43, 15, 8.1"}}, "routes_in_PBEsol": {"barrier for hopping, in the easiest direction": "Routes of this height span the whole plane. On the corrected potential one of them has 1 move, of 2.7 Å, and advances by (0.0, 2.7) Å.", "barrier for exchange with a surface atom": "On the corrected potential the Pd atom that is pushed out ends 3.9 Å from where the adatom was."}, "sites_and_saddles_in_PBEsol": {"lowest site": {"place": "a fourfold hollow", "nearest_neighbours_A": "2 Pd at 2.66, 2 Pd at 2.67", "height_over_the_clean_slab's_outermost_atom_A": 1.76, "most_displaced_atom_of_the_slab": "Pd, by 0.08 Å", "adatom's_Hirshfeld_moment_muB": 0.0, "change_in_the_work_function_eV": -0.06, "atoms_around_the_adatom_A": "Au 0.00 0.00 0.00; Pd 1.41 1.42 -1.75; Pd 1.41 -1.43 -1.75; Pd -1.43 1.42 -1.75; Pd -1.43 -1.42 -1.75; Pd -0.01 0.00 -3.63"}, "saddle of the hop": {"energy_over_the_lowest_site_eV": 0.705, "place": "a bridge", "nearest_neighbours_A": "2 Pd at 2.56", "height_over_the_clean_slab's_outermost_atom_A": 2.08, "most_displaced_atom_of_the_slab": "Pd, by 0.09 Å", "adatom's_Bader_charge_e": -0.13, "adatom's_Hirshfeld_moment_muB": 0.0, "change_in_the_work_function_eV": -0.09, "adatom's_rough_share_of_the_motion_along_the_path": 0.95, "atoms_around_the_adatom_A": "Au 0.00 0.00 0.00; Pd 1.45 0.00 -2.11; Pd -1.46 0.00 -2.11; Pd 1.37 2.73 -2.06; Pd -1.37 2.73 -2.06; Pd 1.37 -2.74 -2.06; Pd -1.37 -2.74 -2.06"}, "saddle of the exchange": {"energy_over_the_lowest_site_eV": 0.984, "nearest_neighbours_A": "3 Pd at 2.54, 1 Pd at 2.81, 1 Pd at 2.97", "height_over_the_clean_slab's_outermost_atom_A": 1.09, "most_displaced_atom_of_the_slab": "Pd, by 1.75 Å, with its neighbours 2 Pd at 2.49, 1 Au at 2.54, 1 Pd at 2.73, 1 Pd at 2.97 Å", "adatom's_Bader_charge_e": -0.16, "adatom's_Hirshfeld_moment_muB": 0.0, "change_in_the_work_function_eV": 0.05, "adatom's_rough_share_of_the_motion_along_the_path": 0.38, "atoms_around_the_adatom_A": "Au 0.00 0.00 0.00; Pd -1.79 -1.79 0.04; Pd 2.08 -0.97 -1.10; Pd -0.97 2.08 -1.10; Pd 1.85 1.85 -1.02; Pd 0.48 0.48 -2.89; Pd 0.53 -2.21 -2.92; Pd -2.21 0.53 -2.92; Pd -0.74 -3.73 -1.11; Pd -3.73 -0.74 -1.11"}, "end of the exchange": {"nearest_neighbours_A": "1 Pd at 2.64, 2 Pd at 2.73, 1 Pd at 2.75, 2 Pd at 2.81, 3 Pd at 2.85", "most_displaced_atom_of_the_slab": "Pd, by 2.66 Å, with its neighbours 1 Pd at 2.58, 2 Pd at 2.61, 1 Au at 2.64 Å", "place": "in the place of the atom that it pushed out", "adatom's_Bader_charge_e": -0.16, "adatom's_Hirshfeld_moment_muB": 0.0, "change_in_the_work_function_eV": -0.18, "atoms_around_the_adatom_A": "Au 0.00 0.00 0.00; Pd -1.50 -1.50 1.57; Pd -0.06 2.73 -0.12; Pd 2.73 -0.06 -0.12; Pd 1.31 1.31 -2.03; Pd -1.42 1.31 -2.03; Pd 1.31 -1.42 -2.03; Pd -1.43 -1.43 -2.01; Pd -2.85 -0.03 -0.12; Pd -0.03 -2.85 -0.12; Pd 2.69 2.69 -0.14; Pd -2.81 2.70 -0.13; Pd 2.70 -2.81 -0.13; Pd -0.06 -0.06 -3.96; Pd -2.87 -2.87 -0.14"}}, "clean_surface": {"work_function_eV": {"PBEsol": 5.24, "r²SCAN+rVV10": 5.14, "RPBE": 4.89}, "top_layer's_d_band_centre_from_the_Fermi_level_eV": {"PBEsol": {"Pd": -1.73}}, "largest_Hirshfeld_moment_of_an_atom_muB": {"PBEsol": 0.0, "r²SCAN+rVV10": 0.47, "RPBE": 0.32}}, "free_atom": {"moment_muB": {"PBEsol": 1.0, "r²SCAN+rVV10": 1.0, "RPBE": 1.0}}, "notes_on_the_results": {"doubts": ["The clean slab is magnetic in r²SCAN+rVV10 (up to 0.47 μB on an atom) and RPBE (up to 0.32 μB on an atom), but not in PBEsol. That magnetism may be an error of the functional, which its values then carry."]}, "run_times": ["r²SCAN+rVV10 relaxation of a bulk metal in the DFT code (1 atoms): 9 s on 8 vCPUs (AMD EPYC).", "r²SCAN+rVV10 relaxation of a clean slab (80 atoms): 1,175 s on 16 vCPUs (AMD EPYC).", "PBEsol relaxation of a bulk metal in the DFT code (1 atoms): 7 s on 8 vCPUs (AMD EPYC).", "PBEsol relaxation of a clean slab, 2 runs (80 atoms): 53 to 284 s each on 16 vCPUs (AMD EPYC).", "search for sites and paths on the learned potential PET-MAD-S v1.6.0 (81 atoms): 198 s on 8 vCPUs (AMD EPYC).", "PBEsol single points that steer the search in the DFT code, 3 runs (81 atoms): 11 to 15 s each on one H100.", "search for sites and paths on the learned potential PET-OMAD-S v1.0.0, corrected to the DFT points so far, 2 runs (81 atoms): 111 to 217 s each on 8 vCPUs (AMD EPYC, Intel Xeon).", "PBEsol points that settle a minimum, and its search for lower states, in the DFT code, 2 runs (81 atoms): 47 s each on one H100.", "PBEsol points that settle a saddle, and its search for lower states, in the DFT code, 2 runs (81 atoms): 32 to 39 s each on one H100.", "PBEsol single point of a clean slab, with the search for lower states, in the DFT code (80 atoms): 264 s on 16 vCPUs (AMD EPYC).", "PBEsol states of a free atom in the DFT code (1 atoms): 10 s on 8 vCPUs (AMD EPYC).", "PBEsol single points for the adatom's vibrations in the DFT code, 2 runs (81 atoms): 21 s each on one H100.", "r²SCAN+rVV10 single point of a clean slab, with the search for lower states, in the DFT code (80 atoms): 378 s on 16 vCPUs (AMD EPYC).", "r²SCAN+rVV10 states of a free atom in the DFT code (1 atoms): 21 s on 8 vCPUs (AMD EPYC).", "r²SCAN+rVV10 points that settle a minimum, and its search for lower states, in the DFT code (81 atoms): 59 s on one H100.", "r²SCAN+rVV10 points that settle a saddle, and its search for lower states, in the DFT code, 2 runs (81 atoms): 40 to 49 s each on one H100.", "RPBE relaxation of a bulk metal in the DFT code (1 atoms): 12 s on 8 vCPUs (AMD EPYC).", "RPBE relaxation of a clean slab, 2 runs (80 atoms): 61 to 484 s each on 16 vCPUs (AMD EPYC).", "RPBE single point of a clean slab, with the search for lower states, in the DFT code (80 atoms): 442 s on 16 vCPUs (AMD EPYC).", "RPBE states of a free atom in the DFT code (1 atoms): 9 s on 8 vCPUs (AMD EPYC).", "RPBE points that settle a minimum, and its search for lower states, in the DFT code (81 atoms): 37 s on one H100.", "RPBE points that settle a saddle, and its search for lower states, in the DFT code, 2 runs (81 atoms): 42 to 45 s each on one H100."]}